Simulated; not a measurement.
{"material": "amorphous Hf₀.₉Mg₀.₁O₁.₉ on InSb", "family": "amorphous insulators on silicon, germanium and other cubic channels", "design": {"channel": "InSb", "host": "Hf", "guest": "Mg", "share": 0.1, "nitrogen": 0}, "what": "band alignment of amorphous Hf₀.₉Mg₀.₁O₁.₉ and InSb(001), as the mean of 10 stacks", "method": "A stack is periodic, with two abrupt interfaces on InSb(001), and has no native oxide, interlayer, hydrogen or fixed charge. Both of the channel's faces end in In. The insulator has just enough extra anions to take the electrons of the faces' cut bonds. The insulator was melted and quenched between the faces by the learned potential PET-MAD, with every mass set to 25 u, under restraints that keep the channel whole, its back bonds free of anions, the anions apart and the film unpolarised. Then r²SCAN relaxed it for up to about eight steps at one k-point, with the channel's inner planes held, and lined up the two sides by the potentials at their atoms. The insulator's edges are medians over 6 cells of the glass alone, which PET-MAD quenched and r²SCAN relaxed. They are from PBE0 with 1/ε∞ of exact exchange, in one snapshot of PET-MAD's zero-point and 300 K vibrations. The channel's edges are HSE06's at r²SCAN's lattice, with the valence edge raised as spin–orbit coupling raises r²SCAN's. The code is our DFT code, but for the channel's lattice and spin–orbit shift and the glass's ε∞, which are VASP's. The optical permittivity is from r²SCAN in VASP.", "check_against_measurements": {"summary": "This method failed its check, against internal photoemission from one group on 12 channels and photoemission from seven groups on silicon. Between channels, a change in the insulator's conduction edge over the channel's valence edge was 0.68 eV off (root mean square), where 0.5 was allowed and predicting no change gives 0.70. A change of insulator was 0.69 eV off for electrons, against 0.64, and 0.87 for holes, against 0.92. Without silica, both were about twice as far off as predicting no change. Against internal photoemission, the conduction edges of insulators other than silica lay 0.5 eV too low on silicon, on average, and 0.5 eV too high on germanium. Barriers for holes were 0.7 eV too high on average, and Al₂O₃'s and HfO₂'s on silicon 0.9 to 2.3 eV too high. Nine of the alloy channels weren't compared, SiGe among them. The channel's gap, which the barrier for electrons subtracts, is unchecked, as are the density, the permittivity and the bonds.", "properties": {}}, "caveats": ["The potential feels no long-range field, and it sets where the ions near the interface end up, and so the interface's dipole. Melting eight pairs again in r²SCAN moved their mean barriers by up to 0.7 eV, and the standard errors leave that out.", "A stack has a gap if r²SCAN gives it over 0.3 eV at its one k-point. The others are averaged in, and the mean is unsound if they are the majority.", "By our own rule, a cell is partly crystallised if its cations' strongest Bragg peak is over half a perfect crystal's. Glassy ones have 0.15 to 0.4 of it, and some lie between.", "The hybrid's gaps of these glasses can miss those of real films by about 2 eV either way. Silica's is 9.9 eV against a measured 8.9 (Afanas'ev and Stesmans, 2000)."], "caution": "Some of these results are doubtful; see the notes after them.", "percent_of_stacks_with_a_gap": 100.0, "channel_gap_ev": 0.017, "values": {"electron_barrier_ev": 3.04, "hole_barrier_ev": 2.935, "insulator_gap_ev": 5.992, "density_g_cm3": 8.674, "optical_permittivity": 4.077}, "standard_errors_of_sampling": {"electron_barrier_ev": 0.1, "hole_barrier_ev": 0.084, "insulator_gap_ev": 0.085, "density_g_cm3": 0.077, "optical_permittivity": 0.036}, "standard_deviation_between_stacks_ev": 0.232, "with_the_glass_edges_from": {"r2scan": {"electron_barrier_ev": 2.578, "hole_barrier_ev": 2.018}, "hse06": {"electron_barrier_ev": 2.959, "hole_barrier_ev": 2.725}, "dielectric_dependent_pbe0_at_rest": {"electron_barrier_ev": 3.307, "hole_barrier_ev": 3.071}}, "partly_crystallised_but_counted_with_the_rest": {"stacks": "0 of 10", "cells_of_the_glass": "0 of 6"}, "definitions": "The barrier for holes is the channel's valence edge less the insulator's, and that for electrons is the insulator's conduction edge less the channel's. By our own rule, the glass's valence edge passes over one filled level for every 20 anions, which in oxides usually puts it 0.2 to 0.7 eV under the highest, and with nitrogen can put it further. Its conduction edge passes over up to as many empty levels that are spread over fewer than ten atoms.", "notes_on_the_results": {"caveats": ["The channel has next to no gap in this calculation, and any that the real one has would lower the barrier for electrons."]}, "run_times": ["r²SCAN and HSE06 on the channel's crystal in our DFT code (8 atoms): 59 s on 16 vCPUs (AMD EPYC).", "melt, quench and vibrations of the glass with PET-MAD, 6 runs (104 atoms): 1,799 to 2,653 s each on 4 vCPUs (AMD EPYC).", "r²SCAN relaxation of the glass in our DFT code, 6 runs (104 atoms): 200 to 712 s each on 16 vCPUs (AMD EPYC).", "levels of the glass in our DFT code, once with HSE06 and twice with dielectric-dependent PBE0, 6 runs (104 atoms): 451 to 629 s each on 16 vCPUs (AMD EPYC).", "melt and quench of the insulator on the channel with PET-MAD, 10 runs (277 atoms): 995 to 1,517 s each on 16 vCPUs (AMD EPYC).", "r²SCAN relaxation of the stack in our DFT code, 10 runs (277 atoms): 444 to 1,409 s each on 16 vCPUs (AMD EPYC, Intel Xeon)."]}